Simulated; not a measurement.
{"formula": "Fr2NaAmCl6", "space_group": "Fm-3m", "property": "magnetic ground state among collinear orders", "method": {"name": "r²SCAN+rVV10", "program": "dft", "known_error": "On compounds of Ce, Yb and the actinides in our tests, it told rightly whether a magnet has a net moment or is an antiferromagnet in 29 of 41, and gave moments to 30 of 43 that have no magnetic order."}, "notes": ["The moments are spins alone, and a site's is that within a sphere whose radius is about 0.4 of its atom's shortest bond.", "The values with spin–orbit coupling rest on a further run, with no atom moved and the spins started along c. All the others leave it out.", "Nearly all the compounds of Am and Fr from which the hull is built are copies of like elements' compounds, so a missing competing phase is likelier than usual.", "A partly filled 5f shell has several states in r²SCAN, and a calculation can end in one that is up to 0.1 eV per atom above the lowest, with another gap and another ranking of the magnetic orders. In our tests against measurement, r²SCAN bound trivalent americium too weakly, by about 0.8 eV for each Am atom, and tetravalent by 0.4. So it can make americium divalent where it really isn't.", "The moments on americium are the spins alone, without the orbital moment. In trivalent americium, the usual kind, the orbital moment cancels the spin, so americium may really have no moment.", "r²SCAN puts the filled 5f levels of americium too high and the empty ones too low, so the real gap may be much wider than r²SCAN's, as it was by 1.5 to 2 eV in our tests of three dioxides.", "With spin–orbit coupling a gap in r²SCAN+rVV10 is usually too narrow, so it needn't be nearer the real one than the gap without."], "caution": "Some of these results are doubtful; see the notes after them.", "values": {"magnetic_order": "ferromagnetic", "kind_of_order_is_decided_in_this_method": false, "net_moment_μB_per_formula_unit": 6.0, "magnetisation_T": 0.22, "site_moments_μB": {"Am": 5.71}, "with_spin_orbit": {"sizes_of_spin_moments_μB": {"Am": 5.52}, "net_spin_moment_μB_per_formula_unit": 5.83}, "without_it_on_the_same_k_points": {"sizes_of_spin_moments_μB": {"Am": 5.71}, "net_spin_moment_μB_per_formula_unit": 6.0}, "list_of_orders_from_another_structure_or_filling": [{"order": "parallel spins", "energy_meV_per_magnetic_atom": 0}, {"order": "spins opposed in 1/3 of the Am–Am pairs at 7.62 Å", "energy_meV_per_magnetic_atom": 0.2}, {"order": "spins opposed in all of the Am–Am pairs at 7.62 Å", "energy_meV_per_magnetic_atom": 0.7}]}, "structure": {"cell": {"a": 10.816}, "sites": [["Fr", "8c", 0.25, 0.25, 0.25], ["Na", "4a", 0, 0, 0], ["Am", "4b", 0.5, 0.5, 0.5], ["Cl", "24e", 0.2511, 0, 0]], "relaxed_in": "r²SCAN+rVV10", "starting_structure": "a guess, made by putting other elements into another crystal's structure, with its cell estimated from like compounds, by learned potentials and a fit to DFT's volumes"}, "ground_state": {"method": "r²SCAN+rVV10", "program": "dft", "energy_above_hull_meV_per_atom": 0}, "notes_on_the_results": {"notes": ["By their coarse meshes of k-points, the list's energies can be several meV off.", "The runs in the list of orders had another structure, spin state or filling of the orbitals than the ground state, so their energies don't measure the coupling of its spins.", "The magnetic order is undecided, since the lowest states are too close to rank with confidence. One of them has opposed spins and no net moment, and the values are for another. The spins lie 7.6 Å or more apart and hardly couple, so they would be paramagnetic at all but the lowest temperatures.", "This is the lowest state found from ten collinear starts. The list's distances and energies, per Am, are from rougher runs with fewer k-points, on one structure close to the final one. With the two compared states relaxed and with the full k-points, the best other state lies 0.2 meV per Am higher. In the rougher runs, an opposed order at +0.7 meV per Am has a gap in r²SCAN+rVV10 that is 0.09 eV wider than parallel spins'.", "Parallel spins gain 255 meV per Am on leaving the crystal's symmetry, under which the electrons share a degenerate level's orbitals equally. That comes from filling some of those orbitals rather than others, together with the distortion, and mostly from the filling if the atoms hardly move.", "Spin–orbit coupling, which the search of orders leaves out, splits an f shell's levels by itself, so the real crystal may gain nothing by distorting.", "A distortion to a lower symmetry strains the crystal by up to 0.8% and shifts atoms by up to 0.02 Å, which is averaged out in the structure that is given."]}}